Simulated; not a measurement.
{"material": "amorphous Ho₀.₇Ta₀.₃O₁.₈ on 4H-SiC", "family": "amorphous insulators on GaN and silicon carbide", "design": {"channel": "4H-SiC", "host": "Ho", "guest": "Ta", "share": 0.3, "nitrogen": 0}, "what": "one periodic stack of amorphous Ho₀.₇Ta₀.₃O₁.₈ and 4H-SiC(0001), with two interfaces", "formula": "Ho21Ta9C120H24O66Si120", "method": "Quenched from the melt with the learned potential PET-MAD, and partly relaxed in r²SCAN (our DFT code) with the channel's inner planes held. The barriers use this stack's line-up, HSE06 edges for the channel, and dielectric-dependent PBE0 edges for the vibrating glass. The channel is two mirrored halves, whose backs are capped with hydrogen and face each other across a gap.", "check_against_measurements": {"summary": "Barriers for holes were compared with 18 photoemission values from three groups, mostly of simple oxides on GaN. A change of insulator within one group's values was 0.63 eV off, against 1.03 eV for predicting no change, but among the metal oxides alone it was hardly better than predicting no change. Barriers for electrons failed the same check (1.6 eV off, no better than no change), and oxynitrides, the interface's own dipole and the other properties are unchecked.", "properties": {"barrier for holes": {"bar": "missed, with an error in a change of 0.63 eV, where 0.5 was allowed and predicting no change gives 1.03", "least_change_taken_as_resolved": "0.65 eV"}}, "failed": {"barrier for electrons": "an error in a change of 1.63 eV, against a bar of 0.50 and 1.60 for predicting no change"}}, "known_limit": "Against 12 measured cases on GaN and SiC, ten of this method's conduction edges were within about 0.8 eV, as often high as low. MgO's was about 3 eV too low, and that of an oxide of Al and Ti 1.5 eV too high. So a change in the barrier for electrons between insulators was no better than predicting none. Where our DFT code holds a lanthanide's 4f shell in the core, it uses pslibrary's PAW files with an added f projector. That projector was set by agreement with VASP, so a repeat in VASP isn't wholly independent.", "caveats": ["The learned potential treated Ho as Y. DFT has Ho with its 4f shell in the core, so the edges leave out any 4f levels.", "By our own rule, a cell is partly crystallised if its cations' strongest Bragg peak is over half a perfect crystal's. Glassy ones have 0.15 to 0.4 of it, and some lie between.", "The hybrid's gaps of these glasses can miss those of real films by about 2 eV either way. Silica's is 9.9 eV against a measured 8.9 (Afanas'ev and Stesmans, 2000), and MgO's barriers on GaN are 2.3 eV for holes and 0.1 for electrons, against a measured 1.2 and 2.8 (Supardan and colleagues, 2019)."], "quench_ps": 13.8, "partly_crystallised": false, "strongest_bragg_peak_of_the_cations": 0.388, "barriers_ev": {"electrons": 0.555, "holes": 2.353}, "r2scan_gap_at_one_k_point_ev": 2.411, "largest_force_left_ev_angstrom": 0.553, "structure_from_learned_potential": {"lattice_angstrom": [[9.228, 5.328, 0.0], [-9.228, 5.328, 0.0], [0.0, 0.0, 44.467]], "sites_fractional": [["Si", 0.9937, 0.5011, 0.6135], ["Si", 0.17, 0.8393, 0.6161], ["Si", 0.0013, 0.9965, 0.6172], ["Si", 0.1642, 0.3379, 0.6172], ["Si", 0.3249, 0.6654, 0.6149], ["Si", 0.3345, 0.1741, 0.6182], ["Si", 0.4997, 0.5091, 0.6175], ["Si", 0.6694, 0.8369, 0.6175], ["Si", 0.5019, 0.0011, 0.6177], ["Si", 0.6628, 0.3342, 0.6166], ["Si", 0.8298, 0.6642, 0.6157], ["Si", 0.8324, 0.1675, 0.6163], ["C", 0.1628, 0.6694, 0.6012], ["C", 0.337, 0.0068, 0.6032], ["C", 0.1657, 0.1695, 0.6039], ["C", 0.3303, 0.5013, 0.6021], ["C", 0.4985, 0.8326, 0.6034], ["C", 0.4982, 0.3392, 0.6032], ["C", 0.6661, 0.6706, 0.6024], ["C", 0.8353, 0.0015, 0.6028], ["C", 0.6657, 0.1669, 0.6025], ["C", 0.8279, 0.4983, 0.6009], ["C", 0.0002, 0.8325, 0.6019], ["C", 0.9985, 0.3345, 0.602], ["Si", 0.166, 0.6675, 0.5591], ["Si", 0.3344, 0.0019, 0.5603], ["Si", 0.1666, 0.1673, 0.5605], ["Si", 0.3329, 0.4998, 0.5597], ["Si", 0.5, 0.8333, 0.5602], ["Si", 0.4995, 0.3344, 0.5603], ["Si", 0.6663, 0.6674, 0.56], ["Si", 0.8336, 0.9999, 0.5601], ["Si", 0.6662, 0.1664, 0.56], ["Si", 0.832, 0.4995, 0.5592], ["Si", 0.0, 0.8332, 0.5598], ["Si", 0.9997, 0.333, 0.5595], ["C", 0.1667, 0.5, 0.5456], ["C", 0.3333, 0.8333, 0.5456], ["C", 0.1667, 1.0, 0.5456], ["C", 0.3333, 0.3333, 0.5456], ["C", 0.5, 0.6667, 0.5456], ["C", 0.5, 0.1667, 0.5456], ["C", 0.6667, 0.5, 0.5456], ["C", 0.8333, 0.8333, 0.5456], ["C", 0.6667, 1.0, 0.5456], ["C", 0.8333, 0.3333, 0.5456], ["C", 0.0, 0.6667, 0.5456], ["C", 0.0, 0.1667, 0.5456], ["Si", 0.1667, 0.5, 0.503], ["Si", 0.3333, 0.8333, 0.503], ["Si", 0.1667, 1.0, 0.503], ["Si", 0.3333, 0.3333, 0.503], ["Si", 0.5, 0.6667, 0.503], ["Si", 0.5, 0.1667, 0.503], ["Si", 0.6667, 0.5, 0.503], ["Si", 0.8333, 0.8333, 0.503], ["Si", 0.6667, 1.0, 0.503], ["Si", 0.8333, 0.3333, 0.503], ["Si", 0.0, 0.6667, 0.503], ["Si", 0.0, 0.1667, 0.503], ["C", 0.1667, 0.6667, 0.4889], ["C", 0.3333, 0.0, 0.4889], ["C", 0.1667, 0.1667, 0.4889], ["C", 0.3333, 0.5, 0.4889], ["C", 0.5, 0.8333, 0.4889], ["C", 0.5, 0.3333, 0.4889], ["C", 0.6667, 0.6667, 0.4889], ["C", 0.8333, 0.0, 0.4889], ["C", 0.6667, 0.1667, 0.4889], ["C", 0.8333, 0.5, 0.4889], ["C", 0.0, 0.8333, 0.4889], ["C", 0.0, 0.3333, 0.4889], ["Si", 0.1667, 0.6667, 0.4464], ["Si", 0.3333, 0.0, 0.4464], ["Si", 0.1667, 0.1667, 0.4464], ["Si", 0.3333, 0.5, 0.4464], ["Si", 0.5, 0.8333, 0.4464], ["Si", 0.5, 0.3333, 0.4464], ["Si", 0.6667, 0.6667, 0.4464], ["Si", 0.8333, 0.0, 0.4464], ["Si", 0.6667, 0.1667, 0.4464], ["Si", 0.8333, 0.5, 0.4464], ["Si", 0.0, 0.8333, 0.4464], ["Si", 0.0, 0.3333, 0.4464], ["C", 1.0, 0.5, 0.4324], ["C", 0.1667, 0.8333, 0.4324], ["C", 0.0, 0.0, 0.4324], ["C", 0.1667, 0.3333, 0.4324], ["C", 0.3333, 0.6667, 0.4324], ["C", 0.3333, 0.1667, 0.4324], ["C", 0.5, 0.5, 0.4324], ["C", 0.6667, 0.8333, 0.4324], ["C", 0.5, 1.0, 0.4324], ["C", 0.6667, 0.3333, 0.4324], ["C", 0.8333, 0.6667, 0.4324], ["C", 0.8333, 0.1667, 0.4324], ["Si", 1.0, 0.5, 0.3898], ["Si", 0.1667, 0.8333, 0.3898], ["Si", 0.0, 0.0, 0.3898], ["Si", 0.1667, 0.3333, 0.3898], ["Si", 0.3333, 0.6667, 0.3898], ["Si", 0.3333, 0.1667, 0.3898], ["Si", 0.5, 0.5, 0.3898], ["Si", 0.6667, 0.8333, 0.3898], ["Si", 0.5, 1.0, 0.3898], ["Si", 0.6667, 0.3333, 0.3898], ["Si", 0.8333, 0.6667, 0.3898], ["Si", 0.8333, 0.1667, 0.3898], ["C", 0.1667, 0.6667, 0.3756], ["C", 0.3333, 0.0, 0.3756], ["C", 0.1667, 0.1667, 0.3756], ["C", 0.3333, 0.5, 0.3756], ["C", 0.5, 0.8333, 0.3756], ["C", 0.5, 0.3333, 0.3756], ["C", 0.6667, 0.6667, 0.3756], ["C", 0.8333, 0.0, 0.3756], ["C", 0.6667, 0.1667, 0.3756], ["C", 0.8333, 0.5, 0.3756], ["C", 0.0, 0.8333, 0.3756], ["C", 0.0, 0.3333, 0.3756], ["H", 0.1667, 0.6667, 0.3515], ["H", 0.3333, 0.0, 0.3515], ["H", 0.1667, 0.1667, 0.3515], ["H", 0.3333, 0.5, 0.3515], ["H", 0.5, 0.8333, 0.3515], ["H", 0.5, 0.3333, 0.3515], ["H", 0.6667, 0.6667, 0.3515], ["H", 0.8333, 0.0, 0.3515], ["H", 0.6667, 0.1667, 0.3515], ["H", 0.8333, 0.5, 0.3515], ["H", 0.0, 0.8333, 0.3515], ["H", 0.0, 0.3333, 0.3515], ["Si", 0.9995, 0.5003, 0.9987], ["Si", 0.1764, 0.8351, 0.0001], ["Si", 0.0057, 0.003, 0.0021], ["Si", 0.1689, 0.3346, 0.0], ["Si", 0.3354, 0.6665, 0.999], ["Si", 0.3297, 0.1648, 0.0013], ["Si", 0.503, 0.5, 0.9975], ["Si", 0.6697, 0.8356, 0.0002], ["Si", 0.5015, 0.0026, 0.0009], ["Si", 0.6672, 0.3338, 0.0001], ["Si", 0.8416, 0.672, 0.998], ["Si", 0.8377, 0.1683, 0.9998], ["C", 0.1684, 0.6649, 0.0135], ["C", 0.3366, 0.0013, 0.0154], ["C", 0.1668, 0.1687, 0.0155], ["C", 0.3377, 0.5022, 0.0132], ["C", 0.5018, 0.8342, 0.0136], ["C", 0.5002, 0.3336, 0.0138], ["C", 0.6709, 0.6684, 0.0124], ["C", 0.8363, 0.0012, 0.0144], ["C", 0.6701, 0.1677, 0.0137], ["C", 0.8345, 0.5023, 0.0135], ["C", 0.0071, 0.836, 0.0136], ["C", 0.0009, 0.3352, 0.014], ["Si", 0.1668, 0.6659, 0.0562], ["Si", 0.3338, 0.0001, 0.0571], ["Si", 0.1665, 0.1671, 0.0573], ["Si", 0.3344, 0.5006, 0.056], ["Si", 0.5, 0.8331, 0.0565], ["Si", 0.5001, 0.3339, 0.0563], ["Si", 0.6673, 0.6665, 0.0558], ["Si", 0.8338, 0.0003, 0.0569], ["Si", 0.6674, 0.1671, 0.0565], ["Si", 0.8335, 0.5006, 0.0561], ["Si", 0.0012, 0.8335, 0.0565], ["Si", 1.0, 0.3339, 0.0564], ["C", 0.1667, 0.5, 0.0707], ["C", 0.3333, 0.8333, 0.0707], ["C", 0.1667, 1.0, 0.0707], ["C", 0.3333, 0.3333, 0.0707], ["C", 0.5, 0.6667, 0.0707], ["C", 0.5, 0.1667, 0.0707], ["C", 0.6667, 0.5, 0.0707], ["C", 0.8333, 0.8333, 0.0707], ["C", 0.6667, 1.0, 0.0707], ["C", 0.8333, 0.3333, 0.0707], ["C", 0.0, 0.6667, 0.0707], ["C", 0.0, 0.1667, 0.0707], ["Si", 0.1667, 0.5, 0.1132], ["Si", 0.3333, 0.8333, 0.1132], ["Si", 0.1667, 1.0, 0.1132], ["Si", 0.3333, 0.3333, 0.1132], ["Si", 0.5, 0.6667, 0.1132], ["Si", 0.5, 0.1667, 0.1132], ["Si", 0.6667, 0.5, 0.1132], ["Si", 0.8333, 0.8333, 0.1132], ["Si", 0.6667, 1.0, 0.1132], ["Si", 0.8333, 0.3333, 0.1132], ["Si", 0.0, 0.6667, 0.1132], ["Si", 0.0, 0.1667, 0.1132], ["C", 0.1667, 0.6667, 0.1274], ["C", 0.3333, 0.0, 0.1274], ["C", 0.1667, 0.1667, 0.1274], ["C", 0.3333, 0.5, 0.1274], ["C", 0.5, 0.8333, 0.1274], ["C", 0.5, 0.3333, 0.1274], ["C", 0.6667, 0.6667, 0.1274], ["C", 0.8333, 0.0, 0.1274], ["C", 0.6667, 0.1667, 0.1274], ["C", 0.8333, 0.5, 0.1274], ["C", 0.0, 0.8333, 0.1274], ["C", 0.0, 0.3333, 0.1274], ["Si", 0.1667, 0.6667, 0.1699], ["Si", 0.3333, 0.0, 0.1699], ["Si", 0.1667, 0.1667, 0.1699], ["Si", 0.3333, 0.5, 0.1699], ["Si", 0.5, 0.8333, 0.1699], ["Si", 0.5, 0.3333, 0.1699], ["Si", 0.6667, 0.6667, 0.1699], ["Si", 0.8333, 0.0, 0.1699], ["Si", 0.6667, 0.1667, 0.1699], ["Si", 0.8333, 0.5, 0.1699], ["Si", 0.0, 0.8333, 0.1699], ["Si", 0.0, 0.3333, 0.1699], ["C", 1.0, 0.5, 0.1839], ["C", 0.1667, 0.8333, 0.1839], ["C", 0.0, 0.0, 0.1839], ["C", 0.1667, 0.3333, 0.1839], ["C", 0.3333, 0.6667, 0.1839], ["C", 0.3333, 0.1667, 0.1839], ["C", 0.5, 0.5, 0.1839], ["C", 0.6667, 0.8333, 0.1839], ["C", 0.5, 1.0, 0.1839], ["C", 0.6667, 0.3333, 0.1839], ["C", 0.8333, 0.6667, 0.1839], ["C", 0.8333, 0.1667, 0.1839], ["Si", 1.0, 0.5, 0.2265], ["Si", 0.1667, 0.8333, 0.2265], ["Si", 0.0, 0.0, 0.2265], ["Si", 0.1667, 0.3333, 0.2265], ["Si", 0.3333, 0.6667, 0.2265], ["Si", 0.3333, 0.1667, 0.2265], ["Si", 0.5, 0.5, 0.2265], ["Si", 0.6667, 0.8333, 0.2265], ["Si", 0.5, 1.0, 0.2265], ["Si", 0.6667, 0.3333, 0.2265], ["Si", 0.8333, 0.6667, 0.2265], ["Si", 0.8333, 0.1667, 0.2265], ["C", 0.1667, 0.6667, 0.2407], ["C", 0.3333, 0.0, 0.2407], ["C", 0.1667, 0.1667, 0.2407], ["C", 0.3333, 0.5, 0.2407], ["C", 0.5, 0.8333, 0.2407], ["C", 0.5, 0.3333, 0.2407], ["C", 0.6667, 0.6667, 0.2407], ["C", 0.8333, 0.0, 0.2407], ["C", 0.6667, 0.1667, 0.2407], ["C", 0.8333, 0.5, 0.2407], ["C", 0.0, 0.8333, 0.2407], ["C", 0.0, 0.3333, 0.2407], ["H", 0.1667, 0.6667, 0.2647], ["H", 0.3333, 0.0, 0.2647], ["H", 0.1667, 0.1667, 0.2647], ["H", 0.3333, 0.5, 0.2647], ["H", 0.5, 0.8333, 0.2647], ["H", 0.5, 0.3333, 0.2647], ["H", 0.6667, 0.6667, 0.2647], ["H", 0.8333, 0.0, 0.2647], ["H", 0.6667, 0.1667, 0.2647], ["H", 0.8333, 0.5, 0.2647], ["H", 0.0, 0.8333, 0.2647], ["H", 0.0, 0.3333, 0.2647], ["O", 0.5804, 0.7756, 0.7334], ["O", 0.4758, 0.3656, 0.7829], ["O", 0.1837, 0.8518, 0.6529], ["Ta", 0.5462, 0.3105, 0.7501], ["O", 0.5526, 0.1565, 0.7798], ["O", 0.55, 0.1742, 0.7181], ["O", 0.8011, 0.6077, 0.8379], ["Ho", 0.8677, 0.0173, 0.6837], ["O", 0.3366, 0.186, 0.6558], ["O", 0.1661, 0.3332, 0.9643], ["O", 0.8563, 0.8673, 0.9112], ["O", 0.2409, 0.4142, 0.9036], ["O", 0.3973, 0.8657, 0.7119], ["Ho", 0.2165, 0.6688, 0.7454], ["O", 0.2317, 0.0207, 0.829], ["O", 0.0999, 0.6473, 0.7028], ["O", 0.3062, 0.1474, 0.9657], ["O", 0.6759, 0.8491, 0.6548], ["O", 0.9186, 0.1366, 0.9077], ["O", 0.9887, 0.4945, 0.9617], ["O", 0.0659, 0.1325, 0.7731], ["O", 0.8468, 0.158, 0.9625], ["O", 0.8344, 0.166, 0.6533], ["O", 0.0438, 0.4738, 0.7649], ["Ho", 0.0756, 0.8675, 0.9289], ["Ta", 0.6817, 0.1784, 0.8131], ["O", 0.8655, 0.6854, 0.9616], ["O", 0.8013, 0.3696, 0.8169], ["O", 0.9903, 0.4979, 0.6505], ["O", 0.6833, 0.8554, 0.9627], ["O", 0.7756, 0.112, 0.7822], ["Ta", 0.8247, 0.7334, 0.8705], ["Ho", 0.7509, 0.263, 0.6864], ["O", 0.0991, 0.7491, 0.7834], ["O", 0.345, 0.236, 0.725], ["O", 0.4908, 0.527, 0.6541], ["Ta", 0.1642, 0.0892, 0.7391], ["Ho", 0.1707, 0.2163, 0.8788], ["O", 0.2317, 0.0687, 0.9016], ["Ho", 0.3406, 0.986, 0.8693], ["O", 0.8254, 0.6512, 0.6516], ["O", 0.7655, 0.0957, 0.7169], ["O", 0.9353, 0.6859, 0.8968], ["O", 0.7795, 0.699, 0.7718], ["Ho", 0.8812, 0.5659, 0.7892], ["O", 0.2434, 0.8142, 0.9069], ["O", 0.8657, 0.3639, 0.903], ["O", 0.1989, 0.837, 0.9636], ["Ho", 0.4685, 0.1976, 0.9344], ["O", 0.5679, 0.4877, 0.7229], ["O", 0.3719, 0.3125, 0.8519], ["O", 0.0626, 0.1576, 0.7147], ["O", 0.0014, 0.9995, 0.9634], ["Ho", 0.9056, 0.0436, 0.8146], ["O", 0.5087, 0.5016, 0.961], ["Ta", 0.6883, 0.6833, 0.7358], ["O", 0.9778, 0.3602, 0.7033], ["O", 0.1661, 0.3579, 0.655], ["Ho", 0.4782, 0.762, 0.6826], ["O", 0.2687, 0.0585, 0.772], ["O", 0.5037, 0.9917, 0.6549], ["O", 0.7447, 0.4221, 0.7522], ["O", 0.627, 0.6248, 0.8803], ["O", 0.297, 0.6543, 0.6519], ["Ho", 0.8083, 0.4966, 0.9306], ["Ho", 0.7299, 0.1559, 0.8865], ["Ta", 0.2678, 0.9019, 0.7995], ["O", 0.6579, 0.3268, 0.6528], ["Ho", 0.5956, 0.4052, 0.8569], ["Ho", 0.4605, 0.5664, 0.9187], ["Ta", 0.1243, 0.5066, 0.6804], ["Ho", 0.0437, 0.3649, 0.9309], ["O", 0.7563, 0.0899, 0.8407], ["O", 0.4942, 0.0036, 0.9636], ["O", 0.6615, 0.3274, 0.9633], ["Ta", 0.8491, 0.9898, 0.9398], ["O", 0.1461, 0.938, 0.7153], ["O", 0.381, 0.8528, 0.7734], ["O", 0.089, 0.2129, 0.8338], ["O", 0.3324, 0.8471, 0.8329], ["O", 0.4986, 0.7869, 0.9119], ["Ho", 0.9586, 0.2538, 0.7481], ["Ho", 0.3568, 0.0194, 0.6852], ["O", 0.5091, 0.0439, 0.9071], ["O", 0.9048, 0.9069, 0.8497], ["Ho", 0.5706, 0.9959, 0.7451], ["O", 0.5955, 0.3779, 0.9044], ["Ta", 0.3917, 0.8457, 0.9336], ["O", 0.5646, 0.1733, 0.8482], ["O", 0.3446, 0.6811, 0.9615], ["Ho", 0.3491, 0.3692, 0.6848], ["O", 0.2915, 0.542, 0.7058], ["Ho", 0.993, 0.7643, 0.6815], ["O", 0.0032, 0.979, 0.6538], ["O", 0.836, 0.8029, 0.7094], ["Ho", 0.2719, 0.2237, 0.8084]]}, "structure_after_r2scan": {"lattice_angstrom": [[9.228, 5.328, 0.0], [-9.228, 5.328, 0.0], [0.0, 0.0, 44.467]], "sites_fractional": [["Si", 0.9953, 0.5019, 0.614], ["Si", 0.1658, 0.8342, 0.6162], ["Si", 0.0018, 0.997, 0.6164], ["Si", 0.1644, 0.3342, 0.6164], ["Si", 0.3241, 0.6628, 0.6158], ["Si", 0.3342, 0.169, 0.6179], ["Si", 0.4984, 0.5045, 0.6177], ["Si", 0.6663, 0.8328, 0.6168], ["Si", 0.5026, 0.0033, 0.6176], ["Si", 0.6674, 0.3362, 0.6172], ["Si", 0.8303, 0.6663, 0.6155], ["Si", 0.833, 0.1619, 0.6158], ["C", 0.1634, 0.6676, 0.6013], ["C", 0.3344, 0.0021, 0.6034], ["C", 0.1671, 0.1683, 0.6032], ["C", 0.3306, 0.4998, 0.6022], ["C", 0.4969, 0.8323, 0.6038], ["C", 0.4993, 0.3361, 0.6037], ["C", 0.6638, 0.6671, 0.6022], ["C", 0.8337, 0.9972, 0.602], ["C", 0.6676, 0.1675, 0.6026], ["C", 0.8302, 0.5001, 0.6012], ["C", 0.0002, 0.8322, 0.6016], ["C", 0.998, 0.3334, 0.6025], ["Si", 0.1661, 0.6671, 0.5593], ["Si", 0.3337, 0.0007, 0.5603], ["Si", 0.1671, 0.1672, 0.5602], ["Si", 0.333, 0.4997, 0.5598], ["Si", 0.4994, 0.8331, 0.5603], ["Si", 0.4998, 0.334, 0.5605], ["Si", 0.6658, 0.6666, 0.5599], ["Si", 0.8332, 0.9989, 0.5598], ["Si", 0.6666, 0.1667, 0.5601], ["Si", 0.8324, 0.4997, 0.5594], ["Si", 0.0001, 0.833, 0.5596], ["Si", 0.9996, 0.333, 0.5597], ["C", 0.1667, 0.5, 0.5456], ["C", 0.3333, 0.8333, 0.5456], ["C", 0.1667, 1.0, 0.5456], ["C", 0.3333, 0.3333, 0.5456], ["C", 0.5, 0.6667, 0.5456], ["C", 0.5, 0.1667, 0.5456], ["C", 0.6667, 0.5, 0.5456], ["C", 0.8333, 0.8333, 0.5456], ["C", 0.6667, 1.0, 0.5456], ["C", 0.8333, 0.3333, 0.5456], ["C", 0.0, 0.6667, 0.5456], ["C", 0.0, 0.1667, 0.5456], ["Si", 0.1667, 0.5, 0.503], ["Si", 0.3333, 0.8333, 0.503], ["Si", 0.1667, 1.0, 0.503], ["Si", 0.3333, 0.3333, 0.503], ["Si", 0.5, 0.6667, 0.503], ["Si", 0.5, 0.1667, 0.503], ["Si", 0.6667, 0.5, 0.503], ["Si", 0.8333, 0.8333, 0.503], ["Si", 0.6667, 1.0, 0.503], ["Si", 0.8333, 0.3333, 0.503], ["Si", 0.0, 0.6667, 0.503], ["Si", 0.0, 0.1667, 0.503], ["C", 0.1667, 0.6667, 0.4889], ["C", 0.3333, 0.0, 0.4889], ["C", 0.1667, 0.1667, 0.4889], ["C", 0.3333, 0.5, 0.4889], ["C", 0.5, 0.8333, 0.4889], ["C", 0.5, 0.3333, 0.4889], ["C", 0.6667, 0.6667, 0.4889], ["C", 0.8333, 0.0, 0.4889], ["C", 0.6667, 0.1667, 0.4889], ["C", 0.8333, 0.5, 0.4889], ["C", 0.0, 0.8333, 0.4889], ["C", 0.0, 0.3333, 0.4889], ["Si", 0.1667, 0.6667, 0.4464], ["Si", 0.3333, 0.0, 0.4464], ["Si", 0.1667, 0.1667, 0.4464], ["Si", 0.3333, 0.5, 0.4464], ["Si", 0.5, 0.8333, 0.4464], ["Si", 0.5, 0.3333, 0.4464], ["Si", 0.6667, 0.6667, 0.4464], ["Si", 0.8333, 0.0, 0.4464], ["Si", 0.6667, 0.1667, 0.4464], ["Si", 0.8333, 0.5, 0.4464], ["Si", 0.0, 0.8333, 0.4464], ["Si", 0.0, 0.3333, 0.4464], ["C", 1.0, 0.5, 0.4324], ["C", 0.1667, 0.8333, 0.4324], ["C", 0.0, 0.0, 0.4324], ["C", 0.1667, 0.3333, 0.4324], ["C", 0.3333, 0.6667, 0.4324], ["C", 0.3333, 0.1667, 0.4324], ["C", 0.5, 0.5, 0.4324], ["C", 0.6667, 0.8333, 0.4324], ["C", 0.5, 1.0, 0.4324], ["C", 0.6667, 0.3333, 0.4324], ["C", 0.8333, 0.6667, 0.4324], ["C", 0.8333, 0.1667, 0.4324], ["Si", 1.0, 0.5, 0.3898], ["Si", 0.1667, 0.8333, 0.3898], ["Si", 0.0, 0.0, 0.3898], ["Si", 0.1667, 0.3333, 0.3898], ["Si", 0.3333, 0.6667, 0.3898], ["Si", 0.3333, 0.1667, 0.3898], ["Si", 0.5, 0.5, 0.3898], ["Si", 0.6667, 0.8333, 0.3898], ["Si", 0.5, 1.0, 0.3898], ["Si", 0.6667, 0.3333, 0.3898], ["Si", 0.8333, 0.6667, 0.3898], ["Si", 0.8333, 0.1667, 0.3898], ["C", 0.1667, 0.6667, 0.3756], ["C", 0.3333, 0.0, 0.3756], ["C", 0.1667, 0.1667, 0.3756], ["C", 0.3333, 0.5, 0.3756], ["C", 0.5, 0.8333, 0.3756], ["C", 0.5, 0.3333, 0.3756], ["C", 0.6667, 0.6667, 0.3756], ["C", 0.8333, 0.0, 0.3756], ["C", 0.6667, 0.1667, 0.3756], ["C", 0.8333, 0.5, 0.3756], ["C", 0.0, 0.8333, 0.3756], ["C", 0.0, 0.3333, 0.3756], ["H", 0.1667, 0.6667, 0.3515], ["H", 0.3333, 0.0, 0.3515], ["H", 0.1667, 0.1667, 0.3515], ["H", 0.3333, 0.5, 0.3515], ["H", 0.5, 0.8333, 0.3515], ["H", 0.5, 0.3333, 0.3515], ["H", 0.6667, 0.6667, 0.3515], ["H", 0.8333, 0.0, 0.3515], ["H", 0.6667, 0.1667, 0.3515], ["H", 0.8333, 0.5, 0.3515], ["H", 0.0, 0.8333, 0.3515], ["H", 0.0, 0.3333, 0.3515], ["Si", 0.9965, 0.4979, 0.9983], ["Si", 0.1738, 0.834, 0.9993], ["Si", 0.0023, 0.0008, 0.0012], ["Si", 0.172, 0.3393, 0.9993], ["Si", 0.3325, 0.6649, 0.9996], ["Si", 0.3278, 0.1653, 0.0008], ["Si", 0.503, 0.4985, 0.9984], ["Si", 0.6649, 0.8327, 0.0009], ["Si", 0.4989, 0.9989, 0.0007], ["Si", 0.6656, 0.3315, 0.001], ["Si", 0.839, 0.669, 0.998], ["Si", 0.8365, 0.1661, 0.0007], ["C", 0.1654, 0.6638, 0.0131], ["C", 0.3346, 0.0007, 0.0147], ["C", 0.1641, 0.1687, 0.0144], ["C", 0.3383, 0.5027, 0.0138], ["C", 0.4986, 0.8323, 0.014], ["C", 0.4989, 0.3317, 0.0142], ["C", 0.6701, 0.6676, 0.0126], ["C", 0.8338, 0.9982, 0.0144], ["C", 0.6682, 0.1648, 0.0138], ["C", 0.8329, 0.5004, 0.0136], ["C", 0.0052, 0.8349, 0.013], ["C", 0.0013, 0.3345, 0.0135], ["Si", 0.166, 0.6656, 0.0561], ["Si", 0.3334, 1.0, 0.0568], ["Si", 0.1659, 0.1671, 0.0567], ["Si", 0.3344, 0.5006, 0.0562], ["Si", 0.4993, 0.8327, 0.0567], ["Si", 0.4996, 0.3332, 0.0565], ["Si", 0.6672, 0.6664, 0.0559], ["Si", 0.8336, 0.9997, 0.0569], ["Si", 0.6668, 0.1662, 0.0566], ["Si", 0.8333, 0.5003, 0.0562], ["Si", 0.0011, 0.8335, 0.0562], ["Si", 0.0003, 0.3338, 0.0562], ["C", 0.1667, 0.5, 0.0707], ["C", 0.3333, 0.8333, 0.0707], ["C", 0.1667, 1.0, 0.0707], ["C", 0.3333, 0.3333, 0.0707], ["C", 0.5, 0.6667, 0.0707], ["C", 0.5, 0.1667, 0.0707], ["C", 0.6667, 0.5, 0.0707], ["C", 0.8333, 0.8333, 0.0707], ["C", 0.6667, 1.0, 0.0707], ["C", 0.8333, 0.3333, 0.0707], ["C", 0.0, 0.6667, 0.0707], ["C", 0.0, 0.1667, 0.0707], ["Si", 0.1667, 0.5, 0.1132], ["Si", 0.3333, 0.8333, 0.1132], ["Si", 0.1667, 1.0, 0.1132], ["Si", 0.3333, 0.3333, 0.1132], ["Si", 0.5, 0.6667, 0.1132], ["Si", 0.5, 0.1667, 0.1132], ["Si", 0.6667, 0.5, 0.1132], ["Si", 0.8333, 0.8333, 0.1132], ["Si", 0.6667, 1.0, 0.1132], ["Si", 0.8333, 0.3333, 0.1132], ["Si", 0.0, 0.6667, 0.1132], ["Si", 0.0, 0.1667, 0.1132], ["C", 0.1667, 0.6667, 0.1274], ["C", 0.3333, 0.0, 0.1274], ["C", 0.1667, 0.1667, 0.1274], ["C", 0.3333, 0.5, 0.1274], ["C", 0.5, 0.8333, 0.1274], ["C", 0.5, 0.3333, 0.1274], ["C", 0.6667, 0.6667, 0.1274], ["C", 0.8333, 0.0, 0.1274], ["C", 0.6667, 0.1667, 0.1274], ["C", 0.8333, 0.5, 0.1274], ["C", 0.0, 0.8333, 0.1274], ["C", 0.0, 0.3333, 0.1274], ["Si", 0.1667, 0.6667, 0.1699], ["Si", 0.3333, 0.0, 0.1699], ["Si", 0.1667, 0.1667, 0.1699], ["Si", 0.3333, 0.5, 0.1699], ["Si", 0.5, 0.8333, 0.1699], ["Si", 0.5, 0.3333, 0.1699], ["Si", 0.6667, 0.6667, 0.1699], ["Si", 0.8333, 0.0, 0.1699], ["Si", 0.6667, 0.1667, 0.1699], ["Si", 0.8333, 0.5, 0.1699], ["Si", 0.0, 0.8333, 0.1699], ["Si", 0.0, 0.3333, 0.1699], ["C", 1.0, 0.5, 0.1839], ["C", 0.1667, 0.8333, 0.1839], ["C", 0.0, 0.0, 0.1839], ["C", 0.1667, 0.3333, 0.1839], ["C", 0.3333, 0.6667, 0.1839], ["C", 0.3333, 0.1667, 0.1839], ["C", 0.5, 0.5, 0.1839], ["C", 0.6667, 0.8333, 0.1839], ["C", 0.5, 1.0, 0.1839], ["C", 0.6667, 0.3333, 0.1839], ["C", 0.8333, 0.6667, 0.1839], ["C", 0.8333, 0.1667, 0.1839], ["Si", 1.0, 0.5, 0.2265], ["Si", 0.1667, 0.8333, 0.2265], ["Si", 0.0, 0.0, 0.2265], ["Si", 0.1667, 0.3333, 0.2265], ["Si", 0.3333, 0.6667, 0.2265], ["Si", 0.3333, 0.1667, 0.2265], ["Si", 0.5, 0.5, 0.2265], ["Si", 0.6667, 0.8333, 0.2265], ["Si", 0.5, 1.0, 0.2265], ["Si", 0.6667, 0.3333, 0.2265], ["Si", 0.8333, 0.6667, 0.2265], ["Si", 0.8333, 0.1667, 0.2265], ["C", 0.1667, 0.6667, 0.2407], ["C", 0.3333, 0.0, 0.2407], ["C", 0.1667, 0.1667, 0.2407], ["C", 0.3333, 0.5, 0.2407], ["C", 0.5, 0.8333, 0.2407], ["C", 0.5, 0.3333, 0.2407], ["C", 0.6667, 0.6667, 0.2407], ["C", 0.8333, 0.0, 0.2407], ["C", 0.6667, 0.1667, 0.2407], ["C", 0.8333, 0.5, 0.2407], ["C", 0.0, 0.8333, 0.2407], ["C", 0.0, 0.3333, 0.2407], ["H", 0.1667, 0.6667, 0.2647], ["H", 0.3333, 0.0, 0.2647], ["H", 0.1667, 0.1667, 0.2647], ["H", 0.3333, 0.5, 0.2647], ["H", 0.5, 0.8333, 0.2647], ["H", 0.5, 0.3333, 0.2647], ["H", 0.6667, 0.6667, 0.2647], ["H", 0.8333, 0.0, 0.2647], ["H", 0.6667, 0.1667, 0.2647], ["H", 0.8333, 0.5, 0.2647], ["H", 0.0, 0.8333, 0.2647], ["H", 0.0, 0.3333, 0.2647], ["O", 0.5489, 0.721, 0.7345], ["O", 0.4207, 0.3226, 0.7799], ["O", 0.1693, 0.8352, 0.6536], ["Ta", 0.5217, 0.2974, 0.7488], ["O", 0.5447, 0.1546, 0.7778], ["O", 0.5452, 0.1641, 0.7189], ["O", 0.7365, 0.5704, 0.8423], ["Ho", 0.8561, 0.9822, 0.6825], ["O", 0.3364, 0.1715, 0.6555], ["O", 0.1845, 0.36, 0.9632], ["O", 0.8263, 0.8451, 0.9124], ["O", 0.1998, 0.3778, 0.9028], ["O", 0.4014, 0.8484, 0.7092], ["Ho", 0.2426, 0.6245, 0.7431], ["O", 0.1832, 0.9705, 0.8282], ["O", 0.104, 0.6158, 0.7061], ["O", 0.3076, 0.1557, 0.9649], ["O", 0.6651, 0.8353, 0.6542], ["O", 0.8802, 0.1148, 0.9074], ["O", 0.9796, 0.4862, 0.9613], ["O", 0.0321, 0.0807, 0.7722], ["O", 0.847, 0.1542, 0.9632], ["O", 0.8344, 0.1444, 0.6526], ["O", 0.0867, 0.4265, 0.76], ["Ho", 0.051, 0.8447, 0.928], ["Ta", 0.6735, 0.1761, 0.811], ["O", 0.8605, 0.6762, 0.9613], ["O", 0.8014, 0.3657, 0.8104], ["O", 0.9971, 0.5102, 0.6515], ["O", 0.6669, 0.8502, 0.9632], ["O", 0.752, 0.0887, 0.781], ["Ta", 0.7693, 0.7049, 0.8756], ["Ho", 0.715, 0.2064, 0.6823], ["O", 0.0623, 0.6936, 0.7939], ["O", 0.3222, 0.1927, 0.7238], ["O", 0.4849, 0.5154, 0.6546], ["Ta", 0.1403, 0.0477, 0.7383], ["Ho", 0.1218, 0.1814, 0.8775], ["O", 0.1736, 0.0301, 0.8989], ["Ho", 0.3139, 0.9825, 0.8681], ["O", 0.8273, 0.6642, 0.6514], ["O", 0.7412, 0.0515, 0.7157], ["O", 0.9026, 0.6665, 0.8961], ["O", 0.7574, 0.7196, 0.777], ["Ho", 0.8333, 0.5788, 0.798], ["O", 0.2202, 0.8027, 0.9055], ["O", 0.8666, 0.3626, 0.9031], ["O", 0.1944, 0.8363, 0.9624], ["Ho", 0.474, 0.1777, 0.9381], ["O", 0.5306, 0.4544, 0.7207], ["O", 0.3229, 0.2469, 0.8529], ["O", 0.0444, 0.1236, 0.7143], ["O", 0.9903, 0.993, 0.9621], ["Ho", 0.8595, 0.0003, 0.8123], ["O", 0.5089, 0.4952, 0.962], ["Ta", 0.6715, 0.6453, 0.739], ["O", 0.949, 0.3274, 0.7008], ["O", 0.1624, 0.3447, 0.6544], ["Ho", 0.4755, 0.7241, 0.6831], ["O", 0.2376, 0.0092, 0.772], ["O", 0.5116, 0.0136, 0.655], ["O", 0.7129, 0.4592, 0.7562], ["O", 0.5786, 0.5767, 0.8894], ["O", 0.2973, 0.647, 0.6528], ["Ho", 0.7987, 0.4839, 0.9307], ["Ho", 0.7068, 0.1677, 0.8841], ["Ta", 0.2382, 0.8589, 0.8001], ["O", 0.6754, 0.3376, 0.6535], ["Ho", 0.5447, 0.3776, 0.861], ["Ho", 0.3944, 0.533, 0.9273], ["Ta", 0.1087, 0.4723, 0.6805], ["Ho", 0.0163, 0.3383, 0.9319], ["O", 0.7469, 0.0931, 0.8401], ["O", 0.4899, 0.995, 0.9631], ["O", 0.6599, 0.3211, 0.9641], ["Ta", 0.8303, 0.9778, 0.9401], ["O", 0.1214, 0.9002, 0.7135], ["O", 0.3558, 0.8237, 0.772], ["O", 0.047, 0.1625, 0.832], ["O", 0.3398, 0.8532, 0.8336], ["O", 0.4547, 0.7504, 0.9108], ["Ho", 0.9447, 0.2161, 0.7455], ["Ho", 0.3376, 0.9918, 0.6845], ["O", 0.4873, 0.022, 0.906], ["O", 0.8249, 0.8593, 0.8499], ["Ho", 0.5531, 0.9814, 0.7446], ["O", 0.5981, 0.3265, 0.9029], ["Ta", 0.3708, 0.8348, 0.9318], ["O", 0.5561, 0.178, 0.8461], ["O", 0.3373, 0.6745, 0.9619], ["Ho", 0.3452, 0.3466, 0.6841], ["O", 0.2838, 0.5091, 0.7039], ["Ho", 0.9828, 0.7105, 0.6831], ["O", 0.0081, 0.9887, 0.6526], ["O", 0.814, 0.7541, 0.7115], ["Ho", 0.2263, 0.1711, 0.8074]]}, "definitions": "The barrier for holes is the channel's valence edge less the insulator's, and that for electrons is the insulator's conduction edge less the channel's. By our own rule, the glass's valence edge passes over one filled level for every 20 anions, which in oxides usually puts it 0.2 to 0.7 eV under the highest, and with nitrogen can put it further. Its conduction edge passes over up to as many empty levels that are spread over fewer than ten atoms.", "run_times": ["r²SCAN and HSE06 on the channel's crystal in our DFT code (8 atoms): 8 s on 16 vCPUs (Intel Xeon).", "melt, quench and vibrations of the glass with PET-MAD, 6 runs (95 atoms): 1,827 to 1,907 s each on 4 vCPUs (AMD EPYC).", "r²SCAN relaxation of the glass in our DFT code, 6 runs (95 atoms): 103 to 598 s each on 16 vCPUs (AMD EPYC).", "levels of the glass in our DFT code, once with HSE06 and twice with dielectric-dependent PBE0, 6 runs (95 atoms): 207 to 459 s each on 16 vCPUs (AMD EPYC, Intel Xeon).", "melt and quench of the insulator on the channel with PET-MAD, 10 runs (264 atoms): 748 to 2,140 s each on 16 vCPUs (AMD EPYC, Intel Xeon).", "r²SCAN relaxation of the stack in our DFT code, 10 runs (360 atoms): 237 to 390 s each on 16 vCPUs (AMD EPYC, Intel Xeon)."]}